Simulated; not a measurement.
{"formula": "GaSb", "space_group": "F-43m", "property": "a dopant's or impurity's charge states, levels and formation energy", "of": {"defect": "Ag on Ga's site"}, "series": ["Guests on Ga's site in GaSb (F-43m)", "Ag on Ga's site in different crystals"], "results": {"r²SCAN+rVV10": {"method": {"name": "r²SCAN+rVV10 supercell at one k-point, searched from several starting structures in PBEsol, corrected for its size, and set against HSE06's band edges, with the energies of the states that are stable or nearly so from a larger supercell of 128 atoms at four k-points", "program": "VASP 6.6.1 for the supercells and the alignment of the band edges, and our DFT code for the host's permittivities, gap in HSE06 and competing phases, with our own scripts for the search, the relaxations and the size correction", "known_error": "As it's run here, against 33 measured levels of 4d and 5d metals on a site (21 in Si or Ge), this method was 0.18 eV off on average, or 14% of the gap (35% at worst), and mostly too high, where guessing mid-gap is 26% off. Any that it didn't find in the gap (5) count as at its edge. That passed our mark. The tests of the method as it's run here weren't blind: the calculation, and our rules for which values count, were refined after results on those cases had been seen, though nothing was fitted to them. Formation energies were checked only for 8 interstitial 3d metals in Si, and were 0.43 eV (16%) from measured ones on average, and mostly too low.", "formation_energies": "They are VASP's, all raised by 0.03 eV, which is our DFT code's difference from it on single points at a charge of −2, each with its own elements. That is because VASP's PAW files here are lighter."}, "values": {"host_band_gap_in_HSE06_eV": 0.88, "stable_charges": [0, -1, -2], "further_charges_may_be_stable": true, "transition_levels": [{"charges": "0/-1", "above_valence_band_eV": 0.16, "below_conduction_band_eV": 0.72}, {"charges": "-1/-2", "above_valence_band_eV": 0.36, "below_conduction_band_eV": 0.52}], "formation_energy_with_fermi_level_at_valence_band_top_eV": {"0": 1.48, "-1": 1.65, "-2": 2.01}, "formation_energy_with_fermi_level_in_mid_gap_eV": 1.13, "growth_for_these_energies": {"favours_the_defect": "most", "chemical_potentials_from_elements_at_0_K_eV": {"Ag": 0.0, "Ga": -0.42}, "in_equilibrium_with": ["elemental Ag", "elemental Sb"]}, "unpaired_electrons": {"0": null, "-1": 1, "-2": 0}}, "bader_charges": {"method": "Bader's partition of r²SCAN+rVV10's density in our DFT code, on VASP's structures and spins, in units of e. They are usually much smaller than formal charges.", "by_the_cell's_charge": {"0": {"guest": -0.18, "atom_that_it_replaces": 0.37, "nearest_neighbours": [{"element": "Sb", "count": 4, "mean_charge": -0.24, "in_the_perfect_crystal": -0.37}]}, "−1": {"guest": -0.19, "atom_that_it_replaces": 0.37, "nearest_neighbours": [{"element": "Sb", "count": 4, "mean_charge": -0.27, "in_the_perfect_crystal": -0.37}]}, "−2": {"guest": -0.21, "atom_that_it_replaces": 0.37, "nearest_neighbours": [{"element": "Sb", "count": 4, "mean_charge": -0.3, "in_the_perfect_crystal": -0.37}]}}}, "second_code": {"method": "Our DFT code repeated the stable states in r²SCAN+rVV10 as single points on VASP's structures and spins, with its own PAW files and its own energies of the elements. It then searched each for a lower electronic state, with the spin free and the atoms held. The structures, the band edges, any change in a larger supercell and any hydrogen-like estimate are taken from the first calculation, so those aren't checked.", "levels_above_valence_band": {"(0/−1)": {"VASP_eV": 0.16, "dft_eV": 0.16, "difference_as_percent_of_the_gap": -0.3}, "(−1/−2)": {"VASP_eV": 0.36, "dft_eV": 0.36, "difference_as_percent_of_the_gap": 0.0}}, "formation_energy_from_the_elements_in_mid_gap": {"VASP_eV": 1.51, "dft_eV": 1.55, "difference_as_percent": 2.1}, "search_by_charge": {"0": "It found no state more than 0.05 eV lower.", "−1": "It found no state more than 0.05 eV lower.", "−2": "It found no state more than 0.05 eV lower."}}}, "HSE06": {"method": {"name": "HSE06 supercell at one k-point, with the atoms relaxed from where r²SCAN+rVV10 left them after a search in PBEsol, and corrected for its size, with r²SCAN+rVV10's changes of energy in a larger supercell of 128 atoms at four k-points", "program": "Our DFT code, after the semilocal runs in VASP 6.6.1, with our own scripts for the search, the relaxations and the size correction", "known_error": "As it's run here, against 33 measured levels of 4d and 5d metals on a site (21 in Si or Ge), this method was 0.12 eV off on average, or 10% of the gap (32% at worst), and mostly too high, where guessing mid-gap is 26% off. Any that it didn't find in the gap (6) count as at its edge. That passed our mark. The tests of the method as it's run here weren't blind: the calculation, and our rules for which values count, were refined after results on those cases had been seen, though nothing was fitted to them."}, "values": {"host_band_gap_eV": 0.88, "stable_charges": [0, -1, -2], "further_charges_may_be_stable": true, "transition_levels": [{"charges": "0/-1", "above_valence_band_eV": 0.19, "below_conduction_band_eV": 0.69, "doubt": "Its hole may be widely spread, which in so small a cell makes it too deep"}, {"charges": "-1/-2", "above_valence_band_eV": 0.43, "below_conduction_band_eV": 0.45, "doubt": "Its hole may be widely spread, which in so small a cell makes it too deep"}]}}, "DD-RSH-CAM": {"method": {"name": "DD-RSH-CAM supercell at one k-point, with the atoms relaxed from where r²SCAN+rVV10 left them after a search in PBEsol, and corrected for its size, with r²SCAN+rVV10's changes of energy in a larger supercell of 128 atoms at four k-points", "program": "Our DFT code, after the semilocal runs in VASP 6.6.1, with our own scripts for the search, the relaxations and the size correction", "known_error": "As it's run here, against 31 measured levels of 4d and 5d metals on a site (21 in Si or Ge), this method was 0.17 eV off on average, or 13% of the gap (32% at worst), and mostly too high, where guessing mid-gap is 25% off. Any that it didn't find in the gap (6) count as at its edge. That passed our mark. It gave no value for 2 more. The tests of the method as it's run here weren't blind: the calculation, and our rules for which values count, were refined after results on those cases had been seen, though nothing was fitted to them."}, "values": {"host_band_gap_eV": 1.01, "stable_charges": [0, -1, -2], "further_charges_may_be_stable": true, "transition_levels": [{"charges": "0/-1", "above_valence_band_eV": 0.24, "below_conduction_band_eV": 0.77, "doubt": "Its hole may be widely spread, which in so small a cell makes it too deep"}, {"charges": "-1/-2", "above_valence_band_eV": 0.46, "below_conduction_band_eV": 0.55, "doubt": "Its hole may be widely spread, which in so small a cell makes it too deep"}]}}}, "agreement": "The functionals r²SCAN+rVV10, HSE06 and DD-RSH-CAM agree that this defect can turn negative (an acceptor level), and that it is stable at a charge of 0, −1 and −2. A level counts here however deep it is, and needn't dope the crystal. Further charges may be stable in each. Of the levels that can be compared, (−1/−2) differs most: r²SCAN+rVV10, HSE06 and DD-RSH-CAM put it 41%, 49% and 46% of the way up their gaps, and differ by 8% of the gap. These results aren't independent: the hybrids start from r²SCAN+rVV10's structures and spins, or from each other's, and try no other charge, and r²SCAN+rVV10 takes HSE06's band edges.", "formation_energy_from_the_elements_in_mid_gap": {"about": "The guest comes from its element at 0 K, and any atom that it replaces returns to its own, so no compound limits their chemical potentials. The Fermi level is in the middle of HSE06's gap, and each method has its own lowest charge there. The elements have r²SCAN's structures and magnetic orders in each method, but for weak moments and moves worth under 0.05 eV, and any change that r²SCAN found in a larger supercell is added in each. Unless it's noted otherwise, the r²SCAN and rev-vdW-DF2 values are VASP's, shifted by our DFT code's difference from it on single points in r²SCAN. The HSE06 value comes from the same code and supercells as its levels, with no dispersion forces. The rev-vdW-DF2 value comes from single points in VASP on r²SCAN's structures and spins, at each charge within 0.5 eV of the lowest in r²SCAN. HSE06's and rev-vdW-DF2's formation energies haven't been checked against measurements.", "r²SCAN+rVV10": {"program": "VASP, shifted towards our DFT code", "charge": -2, "energy_eV": 1.55}, "HSE06": {"program": "our DFT code", "charge": -2, "energy_eV": 1.48, "by_charge_with_fermi_level_at_valence_band_top_eV": {"0": 1.74, "−1": 1.94, "−2": 2.36}}, "rev-vdW-DF2": {"program": "VASP, shifted towards our DFT code", "charge": -2, "energy_eV": 1.35}, "agreement": {"on_the_sign": "they agree", "spread_eV": 0.2, "spread_as_percent_of_the_mean_size": 14}}, "explaining_quantities": {"about": "These are for the first supercell, and the charges that came out stable, except those whose energy is only an estimate. Each functional relaxes from the last one's structure, and stops once it's predicted to gain under 8 meV more (16 in r²SCAN, after its first step), so distances may be a few hundredths of an Å off its own minimum, or still the last one's. One k-point can split bonds that should be equal, by as much as 6% for a soft centre in a narrow gap, and so a splitting of that size doesn't show a real distortion. A guest's move off its site may be false too. Orbitals are Kohn–Sham ones at the supercell's one k-point, which misses the band edges, and count from that functional's own valence-band top with no correction for the cell's charge, so they aren't transition levels. The nearest atoms needn't all be bonded.", "host_band_edges_on_r²SCAN+rVV10's_structure_with_the_mean_potentials_aligned": {"r²SCAN+rVV10": {"valence_band_top_eV": 0.0, "conduction_band_bottom_eV": 0.5}, "HSE06": {"valence_band_top_eV": -0.2, "conduction_band_bottom_eV": 0.67}}, "host_static_permittivity_in_r²SCAN_principal_values": [16.3, 16.3, 16.3], "r²SCAN+rVV10": {"moments_and_shares": "within VASP's atomic spheres", "nearest_atoms_of_the_replaced_atom_Å": {"Sb": [2.64, 2.64, 2.64, 2.64]}, "by_charge": {"0": {"is_settled": false, "nearest_atoms_Å": {"Sb": [2.63, 2.63, 2.67, 2.67]}, "guest_off_its_site_Å": 0.06, "largest_move_of_a_host_atom_Å": 0.09, "the_cell's_moment_μB": 0, "highest_filled_orbital": {"eV": -0.26, "percent_on_the_guest": 16}, "lowest_empty_orbital": {"eV": 0.21, "percent_on_the_guest": 10}}, "-1": {"nearest_atoms_Å": {"Sb": [2.63, 2.63, 2.66, 2.66]}, "guest_off_its_site_Å": 0.02, "largest_move_of_a_host_atom_Å": 0.07, "the_cell's_moment_μB": 1, "moment_on_the_guest_μB": 0.07, "highest_filled_orbital": {"eV": 0.11, "percent_on_the_guest": 9}, "lowest_empty_orbital": {"eV": 0.3, "percent_on_the_guest": 12}}, "-2": {"nearest_atoms_Å": {"Sb": [2.62, 2.63, 2.64, 2.64]}, "guest_off_its_site_Å": 0.01, "largest_move_of_a_host_atom_Å": 0.07, "the_cell's_moment_μB": 0, "highest_filled_orbital": {"eV": 0.22, "percent_on_the_guest": 13}, "lowest_empty_orbital": {"eV": 1.25, "percent_on_the_guest": 0}}}}, "HSE06": {"moments_and_shares": "Hirshfeld's and Voronoi's, in our DFT code", "nearest_atoms_of_the_replaced_atom_Å": {"Sb": [2.64, 2.64, 2.64, 2.64]}, "by_charge": {"0": {"nearest_atoms_Å": {"Sb": [2.63, 2.63, 2.68, 2.68]}, "guest_off_its_site_Å": 0.06, "largest_move_of_a_host_atom_Å": 0.11, "the_cell's_moment_μB": 0, "highest_filled_orbital": {"eV": -0.33, "percent_on_the_guest": 12}, "lowest_empty_orbital": {"eV": 0.34, "percent_on_the_guest": 8}}, "-1": {"nearest_atoms_Å": {"Sb": [2.63, 2.64, 2.67, 2.67]}, "guest_off_its_site_Å": 0.02, "largest_move_of_a_host_atom_Å": 0.07, "the_cell's_moment_μB": 1, "moment_on_the_guest_μB": 0.1, "highest_filled_orbital": {"eV": 0.04, "percent_on_the_guest": 6}, "lowest_empty_orbital": {"eV": 0.47, "percent_on_the_guest": 11}}, "-2": {"no_atom_moved_in_this_functional": true, "nearest_atoms_Å": {"Sb": [2.62, 2.63, 2.64, 2.64]}, "guest_off_its_site_Å": 0.01, "largest_move_of_a_host_atom_Å": 0.07, "the_cell's_moment_μB": 0, "highest_filled_orbital": {"eV": 0.15, "percent_on_the_guest": 9}, "lowest_empty_orbital": {"eV": 1.66, "percent_on_the_guest": 0}}}}, "DD-RSH-CAM": {"moments_and_shares": "Hirshfeld's and Voronoi's, in our DFT code", "nearest_atoms_of_the_replaced_atom_Å": {"Sb": [2.64, 2.64, 2.64, 2.64]}, "by_charge": {"0": {"nearest_atoms_Å": {"Sb": [2.63, 2.63, 2.68, 2.68]}, "guest_off_its_site_Å": 0.07, "largest_move_of_a_host_atom_Å": 0.11, "the_cell's_moment_μB": 0, "highest_filled_orbital": {"eV": -0.28, "percent_on_the_guest": 12}, "lowest_empty_orbital": {"eV": 0.4, "percent_on_the_guest": 7}}, "-1": {"no_atom_moved_in_this_functional": true, "nearest_atoms_Å": {"Sb": [2.63, 2.63, 2.66, 2.66]}, "guest_off_its_site_Å": 0.02, "largest_move_of_a_host_atom_Å": 0.07, "the_cell's_moment_μB": 1, "moment_on_the_guest_μB": 0.09, "highest_filled_orbital": {"eV": 0.07, "percent_on_the_guest": 6}, "lowest_empty_orbital": {"eV": 0.49, "percent_on_the_guest": 9}}, "-2": {"no_atom_moved_in_this_functional": true, "nearest_atoms_Å": {"Sb": [2.62, 2.63, 2.64, 2.64]}, "guest_off_its_site_Å": 0.01, "largest_move_of_a_host_atom_Å": 0.07, "the_cell's_moment_μB": 0, "highest_filled_orbital": {"eV": 0.18, "percent_on_the_guest": 8}, "lowest_empty_orbital": {"eV": 1.65, "percent_on_the_guest": 0}}}}}, "structure": {"host": {"relaxed_in": "r²SCAN+rVV10", "relaxed_by": "our DFT code", "cell": {"a": 6.105}, "sites": [["Ga", "4a", 0, 0, 0], ["Sb", "4c", 0.25, 0.25, 0.25]], "starting_structure": "a calculated one from the Materials Project"}, "defect_in_r²SCAN+rVV10": {"supercell_vectors_Å": [[9.157, 0.0, -9.157], [0.0, 9.157, -9.157], [9.157, 9.157, 0.0]], "the_16_nearest_atoms_from_the_guest_by_charge_Å": {"0, not settled": [["Sb", -1.49, 1.55, -1.5], ["Sb", 1.51, 1.54, 1.51], ["Sb", 1.55, -1.56, -1.52], ["Sb", -1.51, -1.56, 1.55], ["Ga", 3.03, 0.08, -3.0], ["Ga", -3.0, 0.08, 3.04], ["Ga", -3.05, -3.0, 0.03], ["Ga", -3.03, 0.12, -3.03], ["Ga", 0.03, -3.01, -3.05], ["Ga", 3.08, -3.0, 0.01], ["Ga", 0.01, -3.01, 3.09], ["Ga", 3.05, 0.12, 3.05], ["Ga", -3.01, 3.12, -0.03], ["Ga", -0.04, 3.13, -3.02], ["Ga", 3.04, 3.1, 0.06], ["Ga", 0.06, 3.11, 3.05]], "-1": [["Sb", 1.5, 1.53, 1.51], ["Sb", -1.51, 1.54, -1.51], ["Sb", -1.53, -1.54, 1.53], ["Sb", 1.53, -1.54, -1.53], ["Ga", 3.03, 0.08, 3.03], ["Ga", -3.03, 0.08, -3.03], ["Ga", -3.05, -3.02, 0.03], ["Ga", 3.03, 0.02, -3.04], ["Ga", -3.04, 0.02, 3.03], ["Ga", 0.03, -3.03, -3.05], ["Ga", 3.05, -3.03, -0.03], ["Ga", -0.03, -3.03, 3.05], ["Ga", 3.03, 3.07, 0.04], ["Ga", 0.04, 3.07, 3.03], ["Ga", -0.05, 3.07, -3.04], ["Ga", -3.04, 3.07, -0.05]], "-2": [["Sb", 1.51, 1.53, 1.51], ["Sb", -1.51, 1.54, -1.51], ["Sb", -1.53, -1.5, 1.54], ["Sb", 1.54, -1.5, -1.53], ["Ga", -3.02, 0.06, -3.03], ["Ga", -3.03, -3.03, 0.07], ["Ga", 3.03, 0.06, 3.03], ["Ga", 0.07, -3.03, -3.04], ["Ga", -0.06, -3.03, 3.05], ["Ga", 3.05, -3.03, -0.05], ["Ga", 0.05, 3.04, 3.04], ["Ga", -0.04, 3.04, -3.04], ["Ga", 3.04, 3.04, 0.05], ["Ga", -3.04, 3.05, -0.04], ["Ga", 3.06, -0.04, -3.05], ["Ga", -3.05, -0.04, 3.06]]}}}, "notes": {"on all the methods": ["Charges from 0 to −4 were calculated, in a supercell of 54 atoms whose images lie 12.9 Å apart. There, at one mean-value k-point, away from Γ, VASP relaxed 28 defect structures with PBEsol, and then, with r²SCAN+rVV10, the best at each charge that the defect held. A relaxation stops, often at its first step in the second functional, once it is predicted to gain under 4 meV more in the first or 8 meV in the second (16 after its first step), and that gain is counted. One that runs out of steps may have up to 50 meV left. The size correction (after Kumagai and Oba) uses a static permittivity of 16.3. Across a direct gap of only 0.53 eV that permittivity may be too large, and so the correction too small. Of the structures in PBEsol, 12 began from random distortions, at charges of 0, −1 and −2. Where PBEsol left other forms near the best there, the lowest few were relaxed in r²SCAN+rVV10 too. That stage found no clearly lower state that is counted.", "Only the nearest neighbours are listed, so longer bonds may be left out.", "Every value leaves out spin–orbit coupling, which in r²SCAN+rVV10 narrows the host's gap by 0.22 eV (42%).", "The host was relaxed with its symmetry kept. On a coarser k-mesh that both codes took, VASP's gap with the supercell's PAW files differs from our DFT code's in HSE06 by +0.007 eV (+0.8%), and in DD-RSH-CAM by +0.060 eV (+5.9%). The conduction-band bottom is set by our DFT code's gap, so depths below it from VASP's cells would change by as much against VASP's own.", "DD-RSH-CAM's share of exact exchange comes from the electronic permittivity in r²SCAN, and wasn't made self-consistent. Fitted to the screening in the random-phase approximation on r²SCAN's bands, its inverse range is 1.16 Å⁻¹.", "The search can still miss a lower structure. In 91 settled defects of a random sample, twelve further random starting structures at each charge that they held lowered the least energy at some Fermi level by over 0.1 eV in 11, in r²SCAN's first supercell. The median of those falls was 0.4 eV (17% of the gap), and the largest 1.9 eV. Counting unstable charges too, 27 of 424 states fell by over 0.1 eV. This record's values include no such further random structures.", "To scale any error here, 0.1 eV is 11% of this crystal's gap in HSE06. The tests and other runs of ours that the methods' notes cite mostly used earlier builds of the programs."], "on r²SCAN+rVV10": ["Aligned by the mean electrostatic potential, HSE06's valence-band top lies 0.20 eV below r²SCAN+rVV10's, and its conduction-band bottom 0.18 eV above r²SCAN+rVV10's, whose gap is 0.50 eV with the supercell's settings. Unless it is said below, a deep level stays put while those edges move, so its depth changes by that edge's shift.", "With r²SCAN+rVV10, VASP also relaxed the states that are stable or nearly so in a larger supercell, of 128 atoms whose images lie 17.3 Å apart, and corrected them likewise. That changed their energies by +0.12 eV at 0, +0.06 eV at −1 and −0.05 eV at −2. In that cell they and the perfect crystal were last relaxed with four k-points in place of one, which by itself changed their energies by up to 0.01 eV, except that a state with a trapped or a widely spread carrier kept one, and takes that change from a state without it. The results include those changes, while the structures and the relaxation that follows a capture are the first cell's. Any other charge takes the change of the nearest one that was repeated. Counting from the valence-band top, the first cell alone gave (0/−1) at 0.22 eV; (−1/−2) at 0.47 eV. A still larger cell might move (−1/−2) by up to as much again, either way.", "At a charge of 0 and −1 the hole has a wide orbital made of the band's own states, so that hole's energy is counted from the valence-band top, and moves with it from r²SCAN to HSE06.", "At a charge of −2, it has 4 Sb at 2.63 Å, where Ga had 4 Sb at 2.64 Å. At a charge of −1, with one unpaired electron and 49% of the atoms' spin on three Sb and one Ag, it has 4 Sb at 2.63 to 2.66 Å, where Ga had 4 Sb at 2.64 Å. At a charge of 0, it has 4 Sb at 2.63 to 2.67 Å, where Ga had 4 Sb at 2.64 Å.", "The following capture's numbers are only for information, and aren't settled, since a carrier has a wide orbital, which so small a cell confines. At a charge of −1 the defect can capture an electron from the conduction-band bottom, which frees 0.52 eV. The atoms then move, by 1.4 amu^½ Å in mass-weighted distance, and give 0.08 eV to phonons, so the emission peaks at 0.44 eV. They relax too little within the cell for the phonons' energy to be told from noise, but by a classical estimate the band is 0.15 eV wide at half its height at 300 K. As it came, that energy is 22 meV, for a Huang–Rhys factor of 3.6, which is only for information. The two states' parabolas cross 0.62 eV up, which is the classical barrier to capture without light. Any error in HSE06's gap passes into these energies.", "Where Ag has a partly filled d or f shell, its levels are less sure, since r²SCAN misplaces such a shell. The spin isn't settled, since in the first supercell, with two unpaired electrons the charge of 0 lies only about 0.13 eV higher than with none. No run was made at a positive charge, since the search stops where PBEsol shows no level of the defect's own for more holes, so such a state isn't ruled out.", "These further numbers aren't settled. At a charge of −1 the search for a trapped hole found one that is bound by 0.48 eV, but only 18% of it lies on its leading atom. The distortion that traps the hole costs 0.25 eV, so that its light would peak at 0.15 eV.", "The charge −1 is stable by only 0.10 eV, which is within this method's error, so it may not be stable at all.", "The chemical potentials rest on energies at 0 K in r²SCAN+rVV10, by our DFT code, of the elements, the host and any competing phases, each relaxed within its symmetry and searched for lower magnetic states in small cells. Those phases were picked from lists of known and predicted crystals by earlier calculations and learned potentials' estimates, so one may have been missed. Unmeasured cells that seem to be only the host with a little of the guest weren't counted."], "on HSE06": ["Our DFT code then relaxed the perfect cell and four of the defect's structures in HSE06, on the same lattice but without dispersion forces. The perfect cell's atoms hardly moved. The valence-band top is the perfect cell's highest level, moved by HSE06's step from its k-point to the true top, and the gap of 0.9 eV is HSE06's by our DFT code.", "A carrier is widely spread in the hybrid. In so small a cell such a hole's exchange with itself and the size correction tend to make its level too deep, and it may really be shallow.", "At each structure's end our DFT code searched for a lower electronic state, with the net spin free. The atoms were held in that search, so it can miss a state that is lower only once they have moved. For the states that count it found none more than 0.03 eV lower.", "With r²SCAN+rVV10, VASP also relaxed the states that are stable or nearly so in a larger supercell, of 128 atoms whose images lie 17.3 Å apart, and corrected them likewise. That changed their energies by +0.12 eV at 0, +0.06 eV at −1 and −0.05 eV at −2. In that cell they and the perfect crystal were last relaxed with four k-points in place of one, which by itself changed their energies by up to 0.01 eV, except that a state with a trapped or a widely spread carrier kept one, and takes that change from a state without it. HSE06 wasn't run in that cell, and its energies at those charges are given the same changes. A still larger cell might move a level by up to as much again, either way. Any other charge takes the change of the nearest one that was repeated.", "As the Fermi level rises through the gap, the defect's charge goes from 0 to −1, then −2. (0/−1) lies 0.19 eV above the valence-band top and 0.69 eV below the conduction-band bottom. (−1/−2) lies 0.43 eV above the valence-band top and 0.45 eV below the conduction-band bottom. No positive state was found to be stable in the gap.", "Counting from the valence-band top, the study from r²SCAN+rVV10's energies, in the same gap, has (0/−1) at 0.16 eV; (−1/−2) at 0.36 eV.", "At a charge of −2, it has 4 Sb at 2.63 Å, where Ga had 4 Sb at 2.64 Å. At a charge of −1, with one unpaired electron and 54% of the atoms' spin on three Sb and one Ag, it has 4 Sb at 2.63 to 2.67 Å, where Ga had 4 Sb at 2.64 Å. At a charge of 0, it has 4 Sb at 2.63 to 2.68 Å, where Ga had 4 Sb at 2.64 Å.", "The defect's own relaxation in HSE06 gained 0.01 eV at 0, 0.00 eV at −1 and 0.00 eV at −2. At a charge of 0 and −1 a carrier has a wide orbital, which in so small a cell gains up to 0.09 eV too much by exchange with itself, so it may be bound that much less.", "The following capture's numbers are only for information, and aren't settled, since a carrier has a wide orbital, which so small a cell confines. At a charge of −1 the defect can capture an electron from the conduction-band bottom, which frees 0.45 eV. The atoms then move, by 1.8 amu^½ Å in mass-weighted distance, and give 0.10 eV to phonons, so the emission peaks at 0.35 eV. They relax too little within the cell for the phonons' energy to be told from noise, but by a classical estimate the band is 0.17 eV wide at half its height at 300 K. As it came, that energy is 21 meV, for a Huang–Rhys factor of 4.6, which is only for information. The two states' parabolas cross 0.32 eV up, which is the classical barrier to capture without light. Any error in HSE06's gap passes into these energies.", "Where Ag has a partly filled d or f shell, its levels are less sure, since its starting structures and spins come from semilocal functionals, and a hybrid too can misplace such a shell. No run was made at a positive charge, since the search stops where PBEsol shows no level of the defect's own for more holes, so such a state isn't ruled out."], "on DD-RSH-CAM": ["Our DFT code then relaxed the perfect cell and four of the defect's structures in DD-RSH-CAM, on the same lattice but without dispersion forces. The perfect cell's atoms hardly moved. The valence-band top is the perfect cell's highest level, moved by DD-RSH-CAM's step from its k-point to the true top, and the gap of 1.0 eV is DD-RSH-CAM's by our DFT code. DD-RSH-CAM's share of exact exchange falls from 100% at short range to 7% at long range, which is the inverse of the crystal's electronic permittivity, and is half way between at 0.4 Å.", "A carrier is widely spread in the hybrid. In so small a cell such a hole's exchange with itself and the size correction tend to make its level too deep, and it may really be shallow.", "At each structure's end our DFT code searched for a lower electronic state, with the net spin free. The atoms were held in that search, so it can miss a state that is lower only once they have moved. For the states that count it found none more than 0.03 eV lower.", "With r²SCAN+rVV10, VASP also relaxed the states that are stable or nearly so in a larger supercell, of 128 atoms whose images lie 17.3 Å apart, and corrected them likewise. That changed their energies by +0.12 eV at 0, +0.06 eV at −1 and −0.05 eV at −2. In that cell they and the perfect crystal were last relaxed with four k-points in place of one, which by itself changed their energies by up to 0.01 eV, except that a state with a trapped or a widely spread carrier kept one, and takes that change from a state without it. DD-RSH-CAM wasn't run in that cell, and its energies at those charges are given the same changes. A still larger cell might move a level by up to as much again, either way. Any other charge takes the change of the nearest one that was repeated.", "As the Fermi level rises through the gap, the defect's charge goes from 0 to −1, then −2. (0/−1) lies 0.24 eV above the valence-band top and 0.77 eV below the conduction-band bottom. (−1/−2) lies 0.46 eV above the valence-band top and 0.55 eV below the conduction-band bottom. No positive state was found to be stable in the gap.", "Counting from the valence-band top, the study from r²SCAN+rVV10's energies, in HSE06's gap of 0.9 eV, has (0/−1) at 0.16 eV; (−1/−2) at 0.36 eV. That puts (0/−1) 0.72 eV and (−1/−2) 0.52 eV below HSE06's conduction-band bottom.", "At a charge of −2, it has 4 Sb at 2.63 Å, where Ga had 4 Sb at 2.64 Å. At a charge of −1, with one unpaired electron and 49% of the atoms' spin on three Sb and one Ag, it has 4 Sb at 2.63 to 2.66 Å, where Ga had 4 Sb at 2.64 Å. At a charge of 0, it has 4 Sb at 2.63 to 2.68 Å, where Ga had 4 Sb at 2.64 Å.", "The defect's own relaxation in DD-RSH-CAM gained 0.01 eV at 0, 0.00 eV at −1 and 0.00 eV at −2. At a charge of 0 and −1 a carrier has a wide orbital, which in so small a cell gains up to 0.11 eV too much by exchange with itself, so it may be bound that much less.", "The following capture's numbers are only for information, and aren't settled, since a carrier has a wide orbital, which so small a cell confines. At a charge of −1 the defect can capture an electron from the conduction-band bottom, which frees 0.55 eV. The atoms then move, by 1.4 amu^½ Å in mass-weighted distance, and give 0.08 eV to phonons, so the emission peaks at 0.48 eV. They relax too little within the cell for the phonons' energy to be told from noise, but by a classical estimate the band is 0.15 eV wide at half its height at 300 K. As it came, that energy is 23 meV, for a Huang–Rhys factor of 3.3, which is only for information. The two states' parabolas cross 0.76 eV up, which is the classical barrier to capture without light. Any error in DD-RSH-CAM's gap passes into these energies.", "Where Ag has a partly filled d or f shell, its levels are less sure, since its starting structures and spins come from semilocal functionals, and a hybrid too can misplace such a shell. No run was made at a positive charge, since the search stops where PBEsol shows no level of the defect's own for more holes, so such a state isn't ruled out.", "The charge −1 is stable by only 0.11 eV, which is within this method's error, so it may not be stable at all."]}, "run_times": ["HSE06 single point, with a search for lower states, in our DFT code, 2 runs (54 atoms): 188 to 240 s each on 8 vCPUs (AMD EPYC, Intel Xeon).", "HSE06 relaxation, with a search for lower states, in our DFT code, 5 runs (54 atoms): 292 to 615 s each on 8 vCPUs (AMD EPYC, Intel Xeon).", "HSE06 band edges of the host in our DFT code (2 atoms): 5 s on 16 vCPUs (Intel Xeon).", "DD-RSH-CAM single point, with a search for lower states, in our DFT code, 2 runs (54 atoms): 286 to 325 s each on 8 vCPUs (AMD EPYC, Intel Xeon).", "DD-RSH-CAM relaxation, with a search for lower states, in our DFT code, 5 runs (54 atoms): 161 to 732 s each on 8 vCPUs (AMD EPYC, Intel Xeon).", "DD-RSH-CAM band edges of the host in our DFT code (2 atoms): 6 s on 16 vCPUs (Intel Xeon).", "HSE06 single point of a reference in our DFT code, 2 runs (1 to 4 atoms): 9 to 31 s each on 8 vCPUs (AMD EPYC).", "r²SCAN+rVV10 single point, with a search for lower states, in our DFT code, 4 runs (54 atoms): 51 to 190 s each on 8 vCPUs (AMD EPYC, Intel Xeon).", "r²SCAN+rVV10 single point of a reference in our DFT code, 2 runs (1 to 4 atoms): 4 to 5 s each on 8 vCPUs (AMD EPYC, Intel Xeon)."]}